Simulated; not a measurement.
{"formula": "NiPd4AlP", "space_group": "P4/mmm", "property": "orbital make-up of the electronic states", "method": {"name": "r²SCAN, with Löwdin's projections of the states", "program": "our DFT code", "known_error": "In our tests on 61 crystals, our DFT code and VASP agreed within 0.05 eV on a centre and 1 point on a share nine times in ten, but another choice of orbitals often changes a share by 10 to 60% of itself, and typically moves a centre by 0.1 eV, or by 0.3 for an early metal's d and 0.7 for a metal's p."}, "notes": ["Our DFT code projects the states on free atoms' orbitals, made orthogonal by Löwdin's method, and our own script averages over energy, so counts and shares are approximate.", "A shell's centre is the mean energy of the middle 80% of its filled states, over all its element's atoms, and its marks are the means around their 10% and 90% points. Its count includes its share of the bonds, so a formally empty shell has one too.", "Energies are from the Fermi level, and states are counted down to −12 eV, or −17 for Al 3p and P 3p. A shell may have gaps between its marks, so its centre is a mean and needn't be a level. Weight in a distant band can pull a mark far out, and the centre too.", "Densities of states are of both spins, and are converged to about 5%, except beside narrow peaks and in dips. Those at the Fermi level are averaged over about 0.1 eV, so beside a steep edge they take in its tail.", "The rest of the states lies in shells that aren't named, such as most elements' outer s, or in no orbital, as between the atoms. Most metals' empty p shells aren't projected on, so their neighbours' counts and shares take in part of that weight."], "values": {"filled_shells": {"Ni 3d": {"electrons_per_atom": 8.9, "centre_eV": -1.29, "lower_mark_eV": -3.4, "upper_mark_eV": -0.6}, "Pd 4d": {"electrons_per_atom": 9.2, "centre_eV": -3.71, "lower_mark_eV": -5.9, "upper_mark_eV": -1.7}, "Al 3p": {"electrons_per_atom": 2.1, "centre_eV": -4.1, "lower_mark_eV": -6.6, "upper_mark_eV": -1.4}, "P 3p": {"electrons_per_atom": 3.6, "centre_eV": -5.26, "lower_mark_eV": -7.2, "upper_mark_eV": -1.0}}, "states_at_the_fermi_level_per_eV_per_atom": 0.14, "mean_states_per_eV_per_atom_in_ranges_from_the_fermi_level": {"−1.5 to 0 eV": 1.03, "−0.3 to 0 eV": 0.13, "0 to 0.3 eV": 0.19, "0 to 1.5 eV": 0.38}, "shares_at_the_fermi_level_percent": {"Pd 4d": 37, "Ni 3d": 23, "P 3p": 18, "Al 3p": 9, "the rest": 13}, "states_at_the_fermi_level_per_eV_per_atom_of_its_element": {"Ni 3d": 0.23, "Pd 4d": 0.09, "Al 3p": 0.09, "P 3p": 0.17}}, "structure": {"cell": {"a": 3.882, "c": 6.518}, "sites": [["Ni", "1a", 0, 0, 0], ["Pd", "4i", 0, 0.5, 0.2768], ["Al", "1c", 0.5, 0.5, 0], ["P", "1b", 0, 0, 0.5]], "relaxed_in": "r²SCAN", "starting_structure": "a calculated one from the Open Quantum Materials Database"}, "ground_state": {"method": "r²SCAN", "program": "our DFT code", "energy_above_hull_meV_per_atom": 67, "magnetic_order": "none"}, "notes_on_the_results": {"notes": ["Within 1.5 eV of the Fermi level the density of states, per eV and atom and averaged over about 0.1 eV, is highest (2.16) at −1.05 eV. It stays above half of that from −1.28 to −0.58 eV. Within 1.5 eV of the Fermi level it is lowest (0.13) at −0.10 eV."]}, "run_times": {"this_property": ["Our DFT code, r²SCAN single point with density of states (7 atoms, 486 k-points, 2,890-point k-mesh for the density of states): 36 s on 4 vCPUs (AMD EPYC)."]}}